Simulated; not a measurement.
{"material": "amorphous SiO₂/largely crystalline HfO₂ with an oxide layer of 75% Sr and 25% Zr", "family": "dipole layers between amorphous silica and largely crystalline hafnia", "design": {"dopant": "Sr", "codopant": "Zr", "share": 25}, "added_cations_1e14_per_cm2": {"Sr": 5.44, "Zr": 1.81}, "method": "Learned potentials made this structure. NEP89 quenched the two films, and PET-MAD relaxed them, and then, with every mass set to 25 u, melted the middle of the stack at 5000 K, held it at 3200 K for 4.5 ps, cooled it to 1400 K in 9 ps and then to 100 K, and relaxed it. r²SCAN at 500 eV (PAW, Γ point, dipole correction) then relaxed it for up to 12 steps, towards 0.12 eV/Å. Atoms tagged 0 stayed where the potentials put them, and those tagged 2 moved as one body. The undoped stacks' and crystalline oxides' values were calculated beforehand in the DFT code, with the same PAW files. A threshold shift is the vacuum step of a blank, which is the same stack with a layer of HfO₂, less this stack's.", "check_against_measurements": "This method missed its check: for six elements, differences between mean shifts were 0.32 V off, where 0.25 was allowed and predicting no change gives 0.44. That supports a large change's direction, and not its size. The other quantities are unchecked. Measured with Sr alone, in other stacks: the most negative of five caps of unknown dose (Kirsch et al., Applied Physics Letters, 2008), whose shifts were 0.25 to 0.6 V in size (Sivasubramani et al., VLSI Symposium 2007). No measured shift was compared for Zr.", "limits": "There is no silicon channel, gate metal or fixed charge, and the layer was put at the interface by hand. The potentials have no explicit long-range electrostatics. PET-MAD's energies favour large dipoles more than r²SCAN's do, so it probably exaggerates differences between layers. The slab's free faces can set its gap. The melt's height is fixed by an assumed volume for each oxide, which the added thickness mostly repeats.", "note": "This is one small glass. Its step scatters from glass to glass by 0.6 to 1.2 V, depending on the layer, so only the mean of many is a prediction. A state's shares are as the DFT code divides it among the atoms, and another division would give other shares.", "zero_of_the_shifts": "The blank only adds HfO₂ to HfO₂, which should shift nothing, yet its vacuum step lies 0.26 ± 0.05 V from that of the stack with no layer, for an unknown cause. So the zero of these shifts is unsure by about that much, and those from the blank were mostly more negative than the measured ones.", "threshold_shift_of_all_cells_V": {"mean": -1.057, "standard_error": 0.075, "cells": 128, "mean_from_the_stack_with_no_layer": -0.793}, "r2SCAN": {"vacuum_step_hafnia_less_silica_eV": 0.124, "slab_gap_eV": 3.932, "highest_filled_state_shares": {"Si": 0.0, "O": 0.95, "Hf": 0.05, "Zr": 0.0, "Sr": 0.0}, "lowest_empty_state_shares": {"Si": 0.12, "O": 0.6, "Hf": 0.19, "Zr": 0.02, "Sr": 0.06}, "threshold_shift_V": -2.526, "largest_force_left_eV_per_angstrom": 0.719, "dopants": {"Sr": {"effective_coordination_number": 5.22, "oxygen_bond_angstrom": 2.529, "share_of_its_oxygens_on_Si": 0.48, "share_of_its_oxygens_on_Hf": 0.56}, "Zr": {"effective_coordination_number": 5.03, "oxygen_bond_angstrom": 2.064, "share_of_its_oxygens_on_Si": 0.5, "share_of_its_oxygens_on_Hf": 0.6}}, "Si_O_Si_bridges": 43, "oxygens_on_one_Si": 10, "O_O_bonds": 0}, "structure_from_the_learned_potentials": {"cell_angstrom": [10.5, 10.5, 29.0], "elements": "Si O O O O O Si Si Si O O Si O O O O Si O Si O O Si Si O O O Si O O Si O O Si Si O Si O Si O O Si Si Si O O O O O Si O O O O O O O O O Si O O O Si O Si O Si O O O Si O Hf Hf Hf O O O O O O O O O O O O Hf Hf Hf O O Hf Hf Hf O Hf Hf O Hf Hf O O O O O Hf O O O Hf Hf O Hf O O O Hf O Hf O O O O O O O O Hf O O O O O O Hf Hf Hf O Hf O O O O Zr Zr O O O Sr O O O Sr Sr O Sr O O Sr O Sr", "tags": "111000101110100101011000000101000111100011001001010100101011011010010101222211222112211111121122212121211122111121112212211112222212212122211122111111111111111111", "positions_angstrom": [[8.264, 4.025, 10.931], [6.765, 3.652, 10.478], [3.902, 10.066, 9.484], [1.648, 9.165, 5.569], [3.771, 7.743, 5.191], [7.476, 1.032, 5.832], [1.901, 5.612, 13.308], [8.667, 5.42, 8.245], [7.642, 6.589, 12.545], [8.559, 10.437, 14.761], [5.661, 1.208, 10.436], [5.131, 8.196, 5.978], [9.031, 2.623, 11.298], [7.151, 5.95, 8.125], [3.136, 3.356, 7.134], [6.378, 9.275, 12.781], [9.757, 3.975, 6.223], [8.207, 5.117, 12.122], [4.71, 3.02, 7.106], [2.971, 6.807, 13.163], [1.991, 4.208, 9.399], [0.182, 9.459, 6.185], [2.316, 7.725, 5.887], [6.136, 0.165, 7.854], [9.752, 8.157, 5.848], [8.655, 4.036, 7.411], [6.038, 0.501, 6.295], [1.634, 9.091, 10.734], [9.465, 2.635, 5.418], [2.502, 3.641, 10.915], [4.958, 1.707, 6.168], [1.26, 6.576, 5.468], [10.224, 6.617, 6.033], [3.21, 9.002, 10.549], [1.943, 4.632, 14.552], [5.41, 2.804, 10.211], [8.029, 7.763, 11.421], [5.891, 5.716, 7.136], [1.317, 1.88, 8.436], [0.708, 3.971, 6.94], [5.496, 10.452, 9.367], [10.124, 10.358, 14.296], [0.189, 0.71, 8.595], [9.818, 6.382, 7.604], [8.067, 0.07, 11.336], [0.458, 9.828, 7.761], [9.933, 0.17, 5.469], [10.134, 0.508, 12.729], [9.016, 1.282, 6.186], [1.877, 2.3, 11.406], [6.062, 6.858, 5.962], [10.288, 0.556, 10.128], [9.345, 1.273, 7.806], [4.539, 5.926, 8.028], [3.491, 7.495, 9.873], [2.402, 7.455, 7.498], [9.05, 4.983, 9.78], [9.585, 5.311, 5.295], [9.377, 1.008, 11.381], [0.414, 6.387, 13.229], [4.741, 8.423, 7.549], [3.877, 9.165, 12.006], [10.01, 7.14, 14.412], [5.104, 2.772, 8.651], [7.207, 9.205, 11.388], [5.697, 9.625, 5.472], [1.774, 3.389, 8.005], [4.157, 3.527, 10.943], [5.662, 4.224, 6.537], [6.077, 6.579, 12.879], [3.788, 7.325, 8.304], [6.308, 9.209, 10.045], [4.442, 4.652, 23.369], [7.942, 9.905, 23.387], [6.191, 1.988, 22.272], [7.942, 0.873, 21.995], [3.346, 4.596, 19.049], [4.847, 6.83, 17.839], [6.193, 8.61, 23.756], [4.443, 3.399, 21.784], [7.945, 8.654, 21.802], [6.004, 1.858, 14.301], [10.433, 8.726, 14.297], [6.189, 5.8, 23.802], [6.188, 0.554, 23.808], [4.586, 1.676, 18.087], [3.272, 9.224, 17.67], [4.645, 6.12, 19.63], [6.37, 0.863, 18.541], [4.91, 8.516, 16.73], [6.26, 7.256, 20.192], [4.442, 0.872, 21.987], [9.914, 6.274, 18.328], [0.958, 3.625, 19.485], [4.441, 9.906, 23.384], [0.941, 0.873, 21.988], [0.941, 4.654, 23.374], [7.957, 3.848, 19.531], [4.444, 8.652, 21.801], [8.184, 9.576, 16.809], [7.94, 4.652, 23.373], [9.961, 10.397, 16.981], [2.692, 0.556, 23.805], [0.893, 4.908, 17.889], [6.778, 0.648, 16.501], [5.948, 4.505, 19.7], [2.693, 7.242, 22.281], [9.688, 3.36, 23.748], [9.674, 2.291, 20.075], [0.707, 2.319, 17.897], [4.389, 2.992, 19.64], [2.013, 8.609, 19.105], [9.695, 8.613, 23.758], [7.797, 8.392, 19.664], [9.822, 4.793, 19.879], [6.192, 9.313, 18.26], [7.942, 6.128, 21.989], [9.691, 1.991, 22.276], [8.272, 10.34, 19.031], [9.693, 7.243, 22.282], [2.693, 5.801, 23.802], [1.201, 10.386, 19.3], [2.935, 7.169, 20.151], [6.183, 1.952, 20.2], [2.574, 2.327, 20.148], [2.693, 3.361, 23.74], [0.937, 3.4, 21.79], [9.693, 0.556, 23.809], [2.692, 1.989, 22.271], [7.941, 3.4, 21.787], [4.501, 9.691, 14.868], [9.691, 5.801, 23.802], [0.943, 6.125, 21.988], [0.852, 7.665, 17.999], [0.942, 8.651, 21.8], [10.128, 0.811, 18.741], [0.942, 9.907, 23.383], [6.192, 7.243, 22.28], [6.19, 3.358, 23.741], [6.702, 2.816, 15.978], [7.599, 2.473, 18.025], [4.497, 7.095, 15.352], [4.443, 6.125, 21.984], [2.692, 8.613, 23.754], [4.624, 7.864, 13.504], [6.376, 10.486, 14.452], [10.008, 6.402, 15.828], [8.136, 3.839, 15.295], [5.421, 4.175, 16.325], [3.288, 5.274, 16.542], [0.924, 0.642, 14.837], [6.76, 8.623, 15.665], [9.479, 7.411, 20.079], [10.412, 3.833, 15.837], [0.783, 6.867, 10.562], [1.966, 4.937, 11.791], [2.379, 0.771, 16.84], [8.414, 7.819, 17.773], [8.453, 6.996, 13.888], [2.18, 0.433, 12.66], [8.211, 5.135, 18.016], [7.126, 6.033, 16.015]]}, "structure_after_r2SCAN": {"cell_angstrom": [10.5, 10.5, 29.0], "elements": "Si O O O O O Si Si Si O O Si O O O O Si O Si O O Si Si O O O Si O O Si O O Si Si O Si O Si O O Si Si Si O O O O O Si O O O O O O O O O Si O O O Si O Si O Si O O O Si O Hf Hf Hf O O O O O O O O O O O O Hf Hf Hf O O Hf Hf Hf O Hf Hf O Hf Hf O O O O O Hf O O O Hf Hf O Hf O O O Hf O Hf O O O O O O O O Hf O O O O O O Hf Hf Hf O Hf O O O O Zr Zr O O O Sr O O O Sr Sr O Sr O O Sr O Sr", "tags": "111000101110100101011000000101000111100011001001010100101011011010010101222211222112211111121122212121211122111121112212211112222212212122211122111111111111111111", "positions_angstrom": [[8.349, 4.13, 10.97], [6.844, 3.749, 10.5], [4.055, 10.085, 9.567], [1.648, 9.165, 5.569], [3.771, 7.743, 5.191], [7.476, 1.032, 5.832], [2.358, 5.708, 13.188], [8.667, 5.42, 8.245], [8.001, 6.768, 12.662], [8.802, 10.546, 14.487], [5.784, 1.297, 10.446], [5.131, 8.196, 5.978], [9.165, 2.759, 11.304], [7.151, 5.95, 8.125], [3.136, 3.356, 7.134], [6.436, 9.452, 12.694], [9.757, 3.975, 6.223], [8.401, 5.281, 12.11], [4.71, 3.02, 7.106], [3.728, 6.534, 12.926], [2.031, 4.267, 9.341], [0.182, 9.459, 6.185], [2.316, 7.725, 5.887], [6.136, 0.165, 7.854], [9.752, 8.157, 5.848], [8.655, 4.036, 7.411], [6.038, 0.501, 6.295], [1.705, 9.133, 10.649], [9.465, 2.635, 5.418], [2.578, 3.725, 10.843], [4.958, 1.707, 6.168], [1.26, 6.576, 5.468], [10.224, 6.617, 6.033], [3.278, 9.026, 10.573], [2.337, 4.759, 14.452], [5.496, 2.888, 10.201], [8.219, 7.918, 11.465], [5.891, 5.716, 7.136], [1.317, 1.88, 8.436], [0.708, 3.971, 6.94], [5.62, 10.513, 9.409], [10.471, 10.697, 14.402], [0.189, 0.71, 8.595], [9.818, 6.382, 7.604], [8.245, 0.237, 11.531], [0.458, 9.828, 7.761], [9.933, 0.17, 5.469], [10.455, 0.804, 12.76], [9.016, 1.282, 6.186], [1.952, 2.372, 11.283], [6.062, 6.858, 5.962], [10.307, 0.59, 10.126], [9.345, 1.273, 7.806], [4.539, 5.926, 8.028], [3.572, 7.529, 9.875], [2.402, 7.455, 7.498], [9.098, 5.034, 9.761], [9.585, 5.311, 5.295], [9.582, 1.158, 11.458], [1.05, 6.78, 13.214], [4.741, 8.423, 7.549], [3.9, 9.179, 12.052], [10.58, 7.473, 14.373], [5.104, 2.772, 8.651], [7.412, 9.363, 11.415], [5.697, 9.625, 5.472], [1.774, 3.389, 8.005], [4.236, 3.616, 10.908], [5.662, 4.224, 6.537], [6.532, 6.787, 13.293], [3.788, 7.325, 8.304], [6.587, 9.354, 10.023], [5.148, 5.139, 23.107], [8.648, 10.391, 23.125], [6.898, 2.474, 22.01], [8.648, 1.359, 21.733], [4.047, 5.135, 18.834], [5.506, 7.261, 17.522], [6.9, 9.097, 23.494], [5.149, 3.886, 21.522], [8.652, 9.141, 21.54], [6.488, 2.277, 13.968], [10.884, 9.065, 14.302], [6.896, 6.286, 23.54], [6.895, 1.04, 23.546], [5.237, 2.234, 17.837], [3.788, 9.793, 17.883], [5.3, 6.668, 19.371], [6.97, 1.334, 18.285], [5.193, 9.045, 16.664], [6.956, 7.762, 19.923], [5.148, 1.358, 21.725], [10.589, 6.678, 18.07], [1.545, 4.005, 19.284], [5.148, 10.393, 23.122], [1.648, 1.36, 21.726], [1.648, 5.14, 23.112], [8.602, 4.266, 19.299], [5.151, 9.138, 21.539], [8.438, 9.846, 16.508], [8.647, 5.139, 23.111], [10.136, 10.937, 16.486], [3.398, 1.043, 23.543], [1.545, 5.291, 17.715], [7.211, 1.095, 16.224], [6.64, 5.036, 19.426], [3.4, 7.729, 22.019], [10.395, 3.847, 23.486], [10.315, 2.742, 19.804], [1.26, 2.77, 17.601], [5.069, 3.542, 19.398], [2.33, 9.076, 19.114], [10.401, 9.099, 23.496], [8.522, 8.858, 19.442], [10.44, 5.259, 19.679], [6.757, 9.792, 17.967], [8.649, 6.614, 21.727], [10.398, 2.477, 22.014], [8.795, 10.782, 18.84], [10.4, 7.73, 22.02], [3.4, 6.288, 23.54], [1.387, 10.806, 18.873], [3.589, 7.683, 19.913], [6.9, 2.495, 19.916], [3.251, 2.798, 19.86], [3.4, 3.847, 23.478], [1.644, 3.887, 21.528], [10.399, 1.042, 23.547], [3.398, 2.476, 22.009], [8.648, 3.887, 21.525], [4.827, 10.37, 14.925], [10.398, 6.287, 23.54], [1.65, 6.612, 21.726], [1.597, 8.017, 17.749], [1.649, 9.138, 21.538], [10.448, 1.394, 18.262], [1.648, 10.394, 23.121], [6.899, 7.73, 22.019], [6.897, 3.845, 23.479], [7.13, 3.224, 15.66], [8.352, 2.811, 17.744], [4.242, 7.827, 15.329], [5.15, 6.612, 21.722], [3.398, 9.1, 23.492], [4.913, 8.057, 13.505], [6.67, 10.88, 14.246], [10.621, 6.723, 15.772], [8.559, 4.258, 15.022], [5.882, 4.603, 16.066], [3.686, 5.71, 16.408], [1.345, 1.004, 14.765], [6.959, 8.918, 15.451], [10.269, 7.949, 19.804], [10.812, 4.16, 15.72], [0.772, 6.967, 10.584], [2.033, 5.018, 11.698], [2.964, 1.247, 16.76], [8.991, 8.216, 17.533], [9.047, 7.205, 13.817], [2.504, 0.678, 12.712], [8.923, 5.469, 17.733], [7.575, 6.411, 15.978]]}, "run_times": ["melt and quench of 2 cells with the learned potential PET-MAD, 64 runs (162 atoms): 3,407 to 6,170 s each on 4 vCPUs (AMD EPYC).", "r²SCAN relaxation, 128 runs (162 atoms): 111 to 1,262 s each on 16 vCPUs (AMD EPYC, Intel Xeon).", "HSE06 single point, 4 runs (162 atoms): 439 to 702 s each on 16 vCPUs (AMD EPYC)."]}